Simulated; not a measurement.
{"material": "Cmcm BaPd(010) on Pnma Co₂Si(100)", "family": "joints between two conductors", "design": {"substrate": "Co2Si", "film": "BaPd", "fit": 1}, "method": "One abrupt interface between two stoichiometric slabs in vacuum, at 0 K, with the film strained to the substrate. Indices are on the axes of each space group's standard setting. Each crystal was relaxed beforehand in r²SCAN+rVV10 in VASP. The learned potential PET-MAD ranked its faces and endings, and with D3 chose the arrangement, and but for magnetic metals and some other magnets set the film's thinning and inner displacements and each slab's far face, which DFT holds as they are. r²SCAN+rVV10 in our DFT code (PAW, 480 eV, dipole correction) relaxed up to 6 Å on each side of the interface, and the same atoms of each slab alone, for up to three pairs of endings. The values are those of the pair with the highest work of separation less the cost of its two cuts, which is the potential's less what the bare slabs gain in DFT.", "check_against_measurements": {"summary": "The works were compared with published values for 30 pairs. The 6 pairs of solid elements, whose values rest on estimated surface energies, were 0.27 J/m² off (root mean square), but the 24 of a metal on a carbide, nitride or boride, mostly measured as liquid drops and then raised by 28% (the median by which the solid metals' calculated surface energies exceed their liquids' measured surface tensions), were 1.3 J/m² too high on average, and their differences hardly beat predicting none (1.15 against 1.26 J/m²). The work functions of 41 faces, nearly all of elements, were 0.31 eV off, and 0.11 eV too low on average. Works between other compounds, and the distance, are unchecked. About a fifth of the library was added after this comparison: most of its magnets, ordered alloys and semimetals, every crystal of over 24 atoms, and those with Pr, Nd or a noble gas.", "properties": {"work of separation": {"bar": "missed, with an error in a change of 1.18 J/m², against a bar of 0.45 and 1.44 for predicting no change", "least_change_taken_as_resolved": "1.45 J/m²"}, "contact potential": {"bar": "missed, with an error in a change of 0.41 eV, against a bar of 0.30 and 0.82 for predicting no change", "least_change_taken_as_resolved": "0.45 eV"}}}, "warnings": ["Co₂Si is taken to have no magnetic order, and so has no spin here, whether or not r²SCAN would give it a moment.", "Nothing tests how far the two crystals would react in time, or whether this interface could be grown. Other faces, endings or oxygen contents can give very different values."], "caution": "Some of these results are doubtful; see the notes after them.", "substrate": {"formula": "Co2Si", "space_group": "Pnma", "lattice_lengths_A": [4.798, 3.659, 6.982], "face": "(100)", "cells_in_the_ending": 1, "outer_planes_before_relaxing": "Co, Co at 0.4 Å, CoSi at 1.1 Å, CoSi at 1.7 Å", "on_the_relaxed_bare_face": "each element's outermost atom lies at a depth of 0.0 Å for Co and 0.8 Å for Si", "bare_work_function_eV": 4.05}, "film": {"formula": "BaPd", "space_group": "Cmcm", "lattice_lengths_A": [4.395, 11.812, 4.611], "face": "(010)", "cells_in_the_ending": 1, "outer_planes_before_relaxing": "Ba, Pd at 0.8 Å, Pd at 2.5 Å", "on_the_relaxed_bare_face": "each element's outermost atom lies at a depth of 0.0 Å for Ba and 1.0 Å for Pd", "note": "The lattice lengths are the unstrained crystal's, and the bare levels the strained film's.", "bare_work_function_eV": 2.17}, "fit": "5 cells of BaPd(010) on 4 of Co₂Si(100), with [102] along [021], in 102.2 Å² and 160 atoms; the film is strained by +2.0% and −1.1% in the plane and −0.4% along its normal", "values": {"work_of_separation_J_per_m2": 1.99, "shortest_distance_across_A": 2.51, "contact_potential_eV": -1.88}, "standard_errors": {}, "definitions": {"work_of_separation_J_per_m2": "The energy to part the interface into two relaxed slabs, with the film still strained.", "shortest_distance_across_A": "The shortest distance between an atom of the substrate and one of the film.", "contact_potential_eV": "The film's work function less the substrate's, on the bare faces that join."}, "search": ["the learned potential PET-MAD, with D3's dispersion, relaxed 30 placings of 3 pairs of endings, and has a work of separation of 2.19 J/m² for this one", "Co₂Si ends, before relaxing and in one cell of its face, in Co, Co at 0.4 Å, CoSi at 1.1 Å, CoSi at 1.7 Å", "BaPd ends, before relaxing and in one cell of its face, in Ba, Pd at 0.8 Å, Pd at 2.5 Å"], "other_endings": ["in the same DFT with Co₂Si ending in Co, CoSi at 0.7 Å, CoSi at 1.3 Å, Co at 2.0 Å, which ranks 0.10 J/m² behind: contact potential −2.24 eV and work of separation 1.77 J/m², with a bare work function of 4.41 eV for Co₂Si and Pd–Co nearest across (its joined cell's furthest atom, of Pd, moved 1.42 Å; less sure, for a rearranged joined cell and a slab that may have changed form)", "in the same DFT with Co₂Si ending in CoSi, CoSi at 0.7 Å, Co at 1.4 Å, Co at 1.8 Å, which ranks 0.25 J/m² behind: contact potential −2.60 eV and work of separation 1.75 J/m², with a bare work function of 4.77 eV for Co₂Si and Pd–Si nearest across (its joined cell's furthest atom, of Pd, moved 2.19 Å; less sure, for a rearranged joined cell and a slab that may have changed form)"], "bonding": "shortest distance across 2.51 Å (Pd–Co, the film's atom first); contacts within 1.17 times their covalent radii and 0.7 Å of both atoms' shortest: Pd–Co 8.8 per nm² at 2.51–2.90 Å, Ba–Co 12.7 per nm² at 2.59–3.63 Å, Ba–Si 5.9 per nm² at 3.14–3.68 Å", "structure": {"cell_A": [[7.319, 6.982, 0.0], [-7.319, 6.982, 0.0], [0.0, 0.0, 35.84]], "symbols": "Co Si Si Co Co Co Co Si Si Co Co Co Co Si Si Co Co Co Co Si Si Co Co Co Co Si Si Co Co Co Co Si Si Co Co Co Co Si Si Co Co Co Co Si Si Co Co Co Co Si Si Co Co Co Co Si Si Co Co Co Co Si Si Co Co Co Co Si Si Co Co Co Co Si Si Co Co Co Co Si Si Co Co Co Co Si Si Co Co Co Co Si Si Co Co Co Co Si Si Co Co Co Co Si Si Co Co Co Co Si Si Co Co Co Co Si Si Co Co Co Ba Pd Pd Ba Ba Pd Pd Ba Ba Pd Pd Ba Ba Pd Pd Ba Ba Pd Pd Ba Ba Pd Pd Ba Ba Pd Pd Ba Ba Pd Pd Ba Ba Pd Pd Ba Ba Pd Pd Ba", "substrate_atoms": 120, "positions_from_the_learned_potential_A": [[-2.75, 7.46, 7.02], [-2.74, 9.7, 7.14], [6.4, 6.29, 7.6], [-0.91, 10.92, 7.75], [-0.92, 8.59, 8.25], [4.57, 5.4, 8.6], [-2.74, 10.02, 9.37], [-2.74, 7.69, 9.36], [-0.91, 11.21, 9.97], [6.4, 6.54, 10.0], [-0.91, 8.93, 10.68], [4.57, 5.04, 11.04], [-2.75, 7.43, 11.65], [-2.74, 9.74, 11.8], [6.4, 6.24, 12.29], [-0.91, 10.93, 12.41], [-0.89, 8.53, 13.03], [4.58, 5.47, 13.41], [-2.74, 10.01, 14.07], [-2.75, 7.69, 13.98], [-0.89, 11.23, 14.64], [6.41, 6.53, 14.85], [-0.85, 8.99, 15.39], [4.56, 5.01, 15.73], [-2.76, 7.54, 16.18], [-2.73, 9.82, 16.62], [6.47, 6.28, 17.18], [-0.86, 10.95, 16.98], [-1.12, 8.37, 17.61], [4.56, 5.08, 18.02], [-6.41, 7.46, 7.02], [0.92, 2.72, 7.14], [2.74, 6.29, 7.6], [2.75, 3.94, 7.75], [-4.57, 8.59, 8.25], [0.91, 5.4, 8.6], [0.91, 3.04, 9.37], [-6.4, 7.69, 9.36], [2.75, 4.23, 9.97], [2.74, 6.54, 10.0], [-4.57, 8.93, 10.68], [0.91, 5.04, 11.04], [-6.4, 7.43, 11.65], [0.92, 2.75, 11.8], [2.74, 6.24, 12.29], [2.74, 3.94, 12.41], [-4.62, 8.52, 13.05], [0.93, 5.45, 13.42], [0.88, 3.06, 14.08], [-6.42, 7.73, 14.24], [2.72, 4.23, 14.67], [2.73, 6.53, 14.81], [-4.59, 8.97, 15.43], [0.9, 5.08, 15.85], [-6.33, 7.43, 16.54], [0.86, 2.77, 16.47], [2.73, 6.25, 17.09], [2.68, 3.93, 17.16], [-4.22, 8.57, 17.78], [1.04, 2.9, 18.65], [0.91, 7.46, 7.02], [0.92, 9.7, 7.14], [-4.58, 6.29, 7.6], [2.75, 10.92, 7.75], [2.74, 8.59, 8.25], [0.91, 12.38, 8.6], [0.91, 10.02, 9.37], [0.92, 7.69, 9.36], [2.75, 11.21, 9.97], [-4.58, 6.54, 10.0], [2.74, 8.93, 10.68], [0.91, 12.02, 11.04], [0.91, 7.43, 11.65], [0.92, 9.74, 11.8], [-4.57, 6.24, 12.29], [2.74, 10.93, 12.41], [2.76, 8.5, 13.06], [0.91, 12.46, 13.41], [0.94, 10.03, 14.05], [0.93, 7.74, 14.17], [2.76, 11.21, 14.68], [-4.57, 6.55, 14.79], [2.74, 8.94, 15.49], [0.94, 12.03, 15.78], [0.88, 7.43, 16.42], [0.9, 9.61, 17.03], [-4.53, 6.22, 17.11], [2.72, 10.9, 17.02], [2.67, 8.43, 17.9], [0.92, 12.08, 18.16], [4.57, 7.46, 7.02], [-2.74, 2.72, 7.14], [-0.92, 6.29, 7.6], [-0.91, 3.94, 7.75], [-0.92, 1.61, 8.25], [-2.75, 5.4, 8.6], [-2.74, 3.04, 9.37], [4.57, 7.69, 9.36], [-0.91, 4.23, 9.97], [-0.92, 6.54, 10.0], [-0.91, 1.94, 10.68], [-2.74, 5.04, 11.04], [4.57, 7.43, 11.65], [-2.74, 2.75, 11.8], [-0.91, 6.24, 12.29], [-0.91, 3.94, 12.41], [-0.92, 1.51, 13.07], [-2.75, 5.42, 13.43], [-2.74, 3.04, 14.09], [4.57, 7.71, 14.24], [-0.94, 4.23, 14.73], [-0.91, 6.56, 14.7], [-0.98, 1.93, 15.48], [-2.75, 5.07, 15.9], [4.6, 7.36, 16.52], [4.56, 9.58, 16.88], [-0.94, 6.16, 16.91], [-0.95, 3.91, 17.2], [-0.81, 1.61, 17.88], [-2.63, 6.53, 18.32], [0.66, 12.25, 28.82], [-0.8, 9.46, 27.83], [1.39, 10.16, 26.35], [-1.54, 11.55, 25.52], [1.41, 10.1, 23.01], [-1.57, 11.59, 22.35], [0.62, 12.02, 20.75], [4.94, 6.79, 19.93], [3.59, 3.87, 28.82], [-5.19, 8.06, 27.83], [-3.0, 8.77, 26.35], [1.38, 3.17, 25.52], [-3.11, 8.86, 22.87], [1.46, 3.23, 21.74], [3.24, 3.67, 19.69], [0.64, 5.72, 19.57], [-0.8, 2.48, 28.82], [5.05, 6.66, 27.83], [-0.08, 0.39, 26.35], [4.31, 8.76, 25.52], [-0.11, 0.43, 23.0], [4.36, 8.79, 22.25], [-0.75, 2.45, 20.35], [-3.59, 3.89, 19.8], [2.12, 8.06, 28.82], [0.66, 5.27, 27.83], [2.85, 5.97, 26.35], [-0.08, 7.36, 25.52], [2.82, 5.88, 22.82], [-0.03, 7.42, 22.25], [2.15, 8.23, 20.53], [-1.03, 9.58, 19.87], [-2.27, 6.67, 28.82], [-3.73, 3.87, 27.83], [-1.54, 4.58, 26.35], [-4.47, 5.97, 25.52], [-1.42, 4.54, 22.9], [-4.44, 5.86, 22.4], [-2.31, 6.69, 20.79], [-5.44, 7.51, 19.97]], "relaxed_positions_A": [[-2.75, 7.46, 7.02], [-2.74, 9.7, 7.14], [6.4, 6.29, 7.6], [-0.91, 10.92, 7.75], [-0.92, 8.59, 8.25], [4.57, 5.4, 8.6], [-2.74, 10.02, 9.37], [-2.74, 7.69, 9.36], [-0.91, 11.21, 9.97], [6.4, 6.54, 10.0], [-0.91, 8.93, 10.68], [4.57, 5.04, 11.04], [-2.75, 7.43, 11.65], [-2.74, 9.74, 11.8], [6.4, 6.24, 12.29], [-0.91, 10.93, 12.41], [-0.89, 8.51, 13.03], [4.58, 5.46, 13.43], [-2.74, 10.0, 14.08], [-2.75, 7.69, 14.01], [-0.89, 11.2, 14.67], [6.41, 6.51, 14.86], [-0.84, 8.97, 15.42], [4.55, 5.0, 15.76], [-2.77, 7.54, 16.2], [-2.73, 9.8, 16.69], [6.47, 6.25, 17.22], [-0.87, 10.93, 16.98], [-1.11, 8.33, 17.64], [4.53, 5.11, 18.05], [-6.41, 7.46, 7.02], [0.92, 2.72, 7.14], [2.74, 6.29, 7.6], [2.75, 3.94, 7.75], [-4.57, 8.59, 8.25], [0.91, 5.4, 8.6], [0.91, 3.04, 9.37], [-6.4, 7.69, 9.36], [2.75, 4.23, 9.97], [2.74, 6.54, 10.0], [-4.57, 8.93, 10.68], [0.91, 5.04, 11.04], [-6.4, 7.43, 11.65], [0.92, 2.75, 11.8], [2.74, 6.24, 12.29], [2.74, 3.94, 12.41], [-4.61, 8.5, 13.04], [0.92, 5.44, 13.44], [0.88, 3.04, 14.08], [-6.42, 7.72, 14.23], [2.72, 4.21, 14.68], [2.74, 6.52, 14.81], [-4.59, 8.95, 15.41], [0.91, 5.08, 15.86], [-6.35, 7.4, 16.5], [0.88, 2.73, 16.52], [2.73, 6.26, 17.12], [2.69, 3.93, 17.15], [-4.35, 8.56, 17.73], [0.99, 2.96, 18.7], [0.91, 7.46, 7.02], [0.92, 9.7, 7.14], [-4.58, 6.29, 7.6], [2.75, 10.92, 7.75], [2.74, 8.59, 8.25], [0.91, 12.38, 8.6], [0.91, 10.02, 9.37], [0.92, 7.69, 9.36], [2.75, 11.21, 9.97], [-4.58, 6.54, 10.0], [2.74, 8.93, 10.68], [0.91, 12.02, 11.04], [0.91, 7.43, 11.65], [0.92, 9.74, 11.8], [-4.57, 6.24, 12.29], [2.74, 10.93, 12.41], [2.77, 8.49, 13.06], [0.91, 12.44, 13.43], [0.94, 10.02, 14.05], [0.94, 7.74, 14.19], [2.76, 11.18, 14.7], [-4.57, 6.52, 14.79], [2.75, 8.92, 15.5], [0.95, 12.02, 15.79], [0.88, 7.42, 16.42], [0.91, 9.61, 17.09], [-4.54, 6.22, 17.13], [2.75, 10.89, 17.02], [2.66, 8.42, 17.91], [0.93, 12.09, 18.16], [4.57, 7.46, 7.02], [-2.74, 2.72, 7.14], [-0.92, 6.29, 7.6], [-0.91, 3.94, 7.75], [-0.92, 1.61, 8.25], [-2.75, 5.4, 8.6], [-2.74, 3.04, 9.37], [4.57, 7.69, 9.36], [-0.91, 4.23, 9.97], [-0.92, 6.54, 10.0], [-0.91, 1.94, 10.68], [-2.74, 5.04, 11.04], [4.57, 7.43, 11.65], [-2.74, 2.75, 11.8], [-0.91, 6.24, 12.29], [-0.91, 3.94, 12.41], [-0.93, 1.5, 13.06], [-2.75, 5.41, 13.46], [-2.74, 3.03, 14.08], [4.57, 7.72, 14.27], [-0.94, 4.21, 14.77], [-0.9, 6.54, 14.71], [-0.98, 1.93, 15.49], [-2.75, 5.09, 15.91], [4.61, 7.33, 16.52], [4.56, 9.54, 16.96], [-0.93, 6.13, 16.93], [-0.94, 3.88, 17.21], [-0.77, 1.58, 17.87], [-2.62, 6.51, 18.3], [0.67, 12.29, 28.96], [-0.79, 9.5, 27.98], [1.4, 10.2, 26.5], [-1.53, 11.59, 25.66], [1.42, 10.14, 23.1], [-1.53, 11.64, 22.46], [0.62, 12.08, 20.79], [4.94, 6.79, 19.97], [3.6, 3.91, 28.96], [-5.18, 8.1, 27.98], [-2.99, 8.81, 26.5], [1.4, 3.22, 25.66], [-3.09, 8.89, 22.99], [1.41, 3.26, 21.81], [3.21, 3.67, 19.73], [0.63, 5.74, 19.62], [-0.79, 2.52, 28.96], [5.06, 6.71, 27.98], [-0.06, 0.43, 26.5], [4.32, 8.8, 25.66], [-0.09, 0.47, 23.09], [4.34, 8.81, 22.29], [-0.81, 2.48, 20.38], [-3.62, 3.92, 19.86], [2.13, 8.1, 28.96], [0.67, 5.31, 27.98], [2.86, 6.01, 26.5], [-0.07, 7.4, 25.66], [2.81, 5.94, 22.92], [-0.05, 7.47, 22.31], [2.12, 8.27, 20.54], [-1.05, 9.67, 19.92], [-2.26, 6.71, 28.96], [-3.72, 3.91, 27.98], [-1.53, 4.62, 26.5], [-4.46, 6.01, 25.66], [-1.43, 4.59, 23.01], [-4.42, 5.92, 22.47], [-2.31, 6.74, 20.79], [-5.41, 7.57, 20.02]], "largest_force_eV_per_A": 0.025}, "notes_on_the_results": {"warnings": ["The joined cell has rearranged, moving an atom of Co in Co₂Si by 2.5 Å, and another search could end elsewhere.", "Co₂Si relaxed to a volume 6% under that of the measured structure from which it started."]}, "run_times": ["structure search with the learned potential PET-MAD and D3 (160 atoms): 544 s on 16 vCPUs (AMD EPYC).", "r²SCAN+rVV10 relaxation of a slab in our DFT code, 5 runs (120 to 160 atoms): 139 to 544 s each on 16 vCPUs (AMD EPYC).", "r²SCAN+rVV10 single point of a slab in our DFT code, 5 runs (120 to 160 atoms): 249 to 765 s each on 16 vCPUs (AMD EPYC).", "r²SCAN+rVV10 relaxation of a slab in our DFT code (40 atoms): 110 s on 16 vCPUs (AMD EPYC).", "r²SCAN+rVV10 single point of a slab in our DFT code (40 atoms): 160 s on 16 vCPUs (AMD EPYC).", "r²SCAN+rVV10 relaxation of a slab in our DFT code (160 atoms): 2,781 s on 16 vCPUs (Intel Xeon).", "r²SCAN+rVV10 single point of a slab in our DFT code (160 atoms): 1,117 s on 60 vCPUs (Intel Xeon).", "a step, with no result as it stopped with an error, 2 runs: 627 to 686 s each on 16 vCPUs (AMD EPYC)."]}